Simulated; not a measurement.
{"formula": "LiHI3", "space_group": "P-1", "property": "refractive index and optical absorption", "method": {"name": "r²SCAN+rVV10 by independent particles, moved to HSE06's gap, without excitons, local fields, phonons or spin–orbit coupling", "program": "dft", "known_error": "In our tests on 54 crystals with direct gaps over 1.2 eV, it missed the refractive index measured below the gap by 3% on average, while Abbe numbers were about a quarter too high, and absorption near the edge was often only half the measured."}, "notes": ["Local fields would lower the index and the absorption most for light polarised perpendicular to its layers. In our tests on four layered semiconductors, that index less the one within the layers was 0.2 to 0.6 too high, so a large birefringence may be half the real one, and a small one many times too small or of the wrong sign. If p, d or f levels of I form a band edge, spin–orbit coupling mixes them, which can brighten a weak or forbidden transition, though not one that parity forbids, and can shrink the spread between polarisations.", "The onsets share the error of HSE06's gap. In our tests on 150 semiconductors to which it gave 1 to 4 eV, HSE06 missed the measured gap by 0.3 eV on average, and was up to about 1 eV too narrow in ionic ones.", "Coordinates of k are in the reciprocal axes of the conventional cell.", "The remaining notes are on the crystal's structure and ground state.", "The gap of a halide in r²SCAN+rVV10 is typically 25 to 35% too narrow, by our tests.", "With spin–orbit coupling a gap in r²SCAN+rVV10 is usually too narrow, so it needn't be nearer the real one than the gap without."], "caution": "Some of these results are doubtful; see the notes after them.", "values": {"refractive_index_at_long_wavelengths": 2.19, "electronic_permittivity": 4.78, "refractive_index_at_589_nm": 2.41, "refractive_index_at_589_nm_by_polarisation": {"at 34° from a": 1.87, "at 45° from c": 2.15, "at 44° from b": 3.04}, "birefringence_at_long_wavelengths": 0.76, "birefringence_at_589_nm": 1.17, "abbe_number": null, "onset_of_direct_absorption_at_1_per_μm_eV": 2.75, "onset_above_band_gap_eV": 0.27, "onset_of_direct_absorption_at_10_per_μm_eV": 2.9, "direct_absorption_at_589_nm_per_μm": 0, "efficiency_of_an_ideal_solar_cell_0.5_μm_thick_by_direct_absorption_percent": 7.0}, "structure": {"cell": {"a": 4.405, "b": 5.608, "c": 12.575, "alpha": 96.59, "beta": 83.86, "gamma": 89.87}, "sites": [["Li", "2i", 0.2742, 0.2404, 0.4571], ["H", "2i", 0.2363, 0.6147, 0.8282], ["I", "2i", 0.1386, 0.8487, 0.7679], ["I", "2i", 0.2702, 0.725, 0.4043], ["I", "2i", 0.5963, 0.692, 0.0662]], "relaxed_in": "r²SCAN+rVV10", "starting_structure": "a calculated one from the Alexandria database"}, "ground_state": {"method": "r²SCAN+rVV10", "program": "dft", "energy_above_hull_meV_per_atom": 26, "magnetic_order": "none"}, "notes_on_the_results": {"notes": ["Every transition is moved up by 0.60 eV, which makes the least direct gap 2.74 eV, as in HSE06. The band gap in HSE06 is 2.48 eV, and without phonons nothing is absorbed between the two.", "The transition across r²SCAN+rVV10's least direct gap, at the zone-boundary point k = (0, 0, 0.5), is weak: its Kane energy 2|p|²/m is 0.29 eV, as a mean over polarisations. The first transition at that point whose mean Kane energy is 1 eV or more lies 0.20 eV higher.", "Some polarisation reaches 1 per μm at 2.74 eV, and at 3.28 eV all of them do, a spread of 0.54 eV. The first polarisation lies at 53° from b and the last at 26° from a, 80° apart.", "Up to 10 eV, the mean ε₂, smoothed by 0.1 eV, has peaks of 8.0 at 3.3 eV, 4.1 at 5.4 eV and 6.0 at 8.6 eV.", "The mean index rises by 0.2958 from 656 to 486 nm, for an Abbe number of 4.8, which doesn't count, since the crystal absorbs at or near those wavelengths.", "Sunlight (AM1.5G) offers 6.5 mA/cm² above the band gap of 2.48 eV, of which a film 500 nm thick on a mirror, with no reflection at its front, absorbs 3.5 by direct transitions. With only the radiative loss of a perfect absorber with that gap, a film's efficiency would be 7.0%.", "Spin–orbit coupling, which is left out, narrows the least direct gap by 0.20 eV, and may move the onsets by as much.", "The remaining notes are on the crystal's structure and ground state.", "The crystal's relaxation moved far from the starting structure."]}, "run_times": {"this_property": ["HSE06 single point with band energies (10 atoms, 32 k-points, bands at 6 k-points): 38 s on 16 vCPUs (Intel Xeon).", "r²SCAN+rVV10 single point with independent-particle optics (10 atoms, 60 k-points, 30-point k-mesh for the optics, 109 bands, k·p interpolation between the k-points): 90 s on 4 vCPUs (Intel Xeon).", "r²SCAN+rVV10 single point with independent-particle optics (10 atoms, 60 k-points, 1 k-point for the optics, 20 empty bands): 38 s on 4 vCPUs (Intel Xeon).", "Together these used 19 vCPU-minutes."]}}